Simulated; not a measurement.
{"formula": "Sr2GdO4", "space_group": "Pbam", "property": "magnetic moments under pressure", "method": {"name": "r²SCAN, from cells of slightly less and more volume with the shape and atoms relaxed, at 0 K", "program": "dft", "known_error": "In our tests of r²SCAN on three strongly magnetic metals, the net moment's fall with pressure was within 12% of the measured one in two of them, but three times too small in YFe₂, and in 29 crystals whose d ln m/d ln V was 1 or more, another meta-GGA found no magnetic order in half, and typically differed by a factor of two in the rest."}, "notes": ["The remaining notes are on the crystal's structure and ground state.", "Without a U, r²SCAN can turn an insulating oxide or halide with moments into a metal.", "r²SCAN can give a metal moments that are too large, or that the real one lacks, and can choose the wrong order."], "values": {"log_moment_slope_with_log_volume": 0.14, "hydrostatic_bulk_modulus_GPa": 95.7}, "structure": {"cell": {"a": 6.186, "b": 10.09, "c": 3.607}, "sites": [["Sr", "4g", 0.0685, 0.3221, 0], ["Gd", "2b", 0, 0, 0.5], ["O", "4g", 0.2278, 0.0477, 0], ["O", "4h", 0.1432, 0.8018, 0.5]], "relaxed_in": "r²SCAN", "starting_structure": "a guess, made by putting other elements into another crystal's structure, and relaxing or resizing it with learned potentials"}, "ground_state": {"method": "r²SCAN", "program": "dft", "energy_above_hull_meV_per_atom": 80, "magnetic_order": "ferromagnetic"}, "notes_on_the_results": {"notes": ["With 2% less and more volume (steps of 0.02 in ln V), and the shape and atoms relaxed, in the same magnetic order, the pressure changes by +2.00 and −1.83 GPa, which is a bulk modulus of 95.7 GPa. Each 1% of volume changes a by 0.24%, b by 0.54% and c by 0.22%.", "The integral of the spin density's size, which is 1.13 μB per atom, changes by −0.29% when squeezed and by +0.29% when stretched, so d ln m/d ln V is 0.14. The net moment doesn't change."]}, "run_times": {"this_property": ["r²SCAN relaxation in a fixed cell, 8 runs (14 atoms, 384 k-points, spin-polarised): from 33 s (3 steps) to 58 s (5 steps) on 16 vCPUs (AMD EPYC), summing to 5.7 min."]}}